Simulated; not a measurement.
{"formula": "Cs2LiCaCl5", "space_group": "Cmc2_1", "property": "relaxed structure and formation energy", "method": {"name": "r²SCAN+rVV10", "program": "dft"}, "notes": ["The hull is built from a list of measured and predicted phases of these elements, in the same method. Most of those were relaxed by a learned potential and then loosely by DFT, which in a few left the potential's cell as it was.", "A label such as Cs1 counts that element's sites, in the structure's order.", "The formation energy is relative to bcc Cs, bcc Li, fcc Ca and Cl₂ molecules.", "Our list of phases has no other structure of this formula, so none was compared.", "The gap of a halide in r²SCAN+rVV10 is typically 25 to 35% too narrow, by our tests."], "structure": {"cell": {"a": 4.216, "b": 19.568, "c": 13.572}, "sites": [["Cs", "4a", 0, 0.1074, 0], ["Cs", "4a", 0, 0.1276, 0.3781], ["Li", "4a", 0, 0.436, 0.235], ["Ca", "4a", 0, 0.2078, 0.6694], ["Cl", "4a", 0, 0.0679, 0.6478], ["Cl", "4a", 0, 0.2845, 0.0384], ["Cl", "4a", 0, 0.3138, 0.301], ["Cl", "4a", 0, 0.3425, 0.6861], ["Cl", "4a", 0, 0.4956, 0.378]], "relaxed_in": "r²SCAN+rVV10", "before_relaxation": {"source": "a calculated one from the Alexandria database", "space_group": "Cmc2_1", "cell": {"a": 4.295, "b": 19.98, "c": 14.158}, "sites": [["Cs", "4a", 0, 0.112, 0], ["Cs", "4a", 0, 0.127, 0.3665], ["Li", "4a", 0, 0.4332, 0.2413], ["Ca", "4a", 0, 0.2045, 0.6632], ["Cl", "4a", 0, 0.0664, 0.6593], ["Cl", "4a", 0, 0.2912, 0.0358], ["Cl", "4a", 0, 0.3126, 0.292], ["Cl", "4a", 0, 0.3382, 0.6798], ["Cl", "4a", 0, 0.4936, 0.3818]]}}, "values": {"formation_energy_eV_per_atom": -2.448, "energy_above_hull_meV_per_atom": 40, "cohesive_energy_eV_per_atom": 3.78, "band_gap_eV": 5.57, "gap_is_direct": true, "least_direct_gap_eV": 5.57, "density_g_per_cm3": 2.91, "volume_Å3_per_atom": 31.1, "magnetic_order": "none", "dimensions_of_bonding": 3, "is_polar": true, "nearest_neighbours_Å": {"Li–Cl": 2.26, "Ca–Cl": 2.65, "Cs–Cl": 3.33}, "neighbours": {"Cs1": "8 Cl at 3.35 to 3.97 Å", "Cs2": "8 Cl at 3.33 to 3.84 Å", "Li": "4 Cl (1 at 2.26, 2 at 2.42 and 1 at 2.55 Å) [LiCl₄, with angles of 98, 100, 116 and 121°]", "Ca": "6 Cl at 2.65 to 2.80 Å [CaCl₆ octahedron, angles 81 to 100°]", "Cl1": "2 Li at 2.42 Å (121° apart), 1 Ca at 2.75 Å and 2 Cs at 3.84 and 3.97 Å", "Cl2": "2 Ca at 2.76 Å (100° apart) and 3 Cs (2 at 3.48 and 1 at 3.50 Å)", "Cl3": "1 Li at 2.55 Å, 2 Ca at 2.80 Å and 3 Cs (2 at 3.76 and 1 at 3.79 Å)", "Cl4": "1 Ca at 2.65 Å and 4 Cs (2 at 3.40 and 2 at 3.43 Å)", "Cl5": "1 Li at 2.26 Å and 4 Cs (2 at 3.33 and 2 at 3.35 Å)"}, "shortest_distances_of_other_pairs_Å": {"Li–Ca": 3.63}, "lowest_mixture_of_other_formulas": [{"formula": "CsCaCl3", "space_group": "Pm-3m", "share_of_atoms": 0.556, "formation_energy_eV_per_atom": -2.691, "structure_is_from": "the Materials Project"}, {"formula": "Cs3Li2Cl5", "space_group": "Imm2", "share_of_atoms": 0.37, "formation_energy_eV_per_atom": -2.257, "structure_is_from": "the Materials Project"}, {"formula": "LiCl", "space_group": "Fm-3m", "share_of_atoms": 0.074, "formation_energy_eV_per_atom": -2.126, "structure_is_from": "the Materials Project"}], "energy_above_that_mixture_meV_per_atom": 40}, "notes_on_the_results": {"notes": ["DFT reaches this structure both by itself and after a learned potential has taken the relaxation's first steps. No distortion of lower symmetry was looked for, except any that an order of spins or orbitals brings, so the crystal may be unstable against one.", "Through its 4 Cl, Li shares edges with 2 Ca, and corners with 2 Li (Li–Cl–Li 121°). Through its 6 Cl, Ca shares edges with 2 Li and 2 Ca. That count leaves out Cs.", "No moments survive from a start with parallel spins.", "The band gap is direct, at the zone-boundary point k = (0, 1, 0). The valence bands are as high at Γ, to within 0.01 eV. Here k is in the reciprocal axes of the conventional cell."], "on_the_method": {"known_error": "On compounds with a large volume per atom in our tests, it missed measured formation enthalpies by 0.06 eV per atom and volumes by 1.7% on average. Its competing phases and elements may have used any of our builds. Put on one zero, their energies agreed within 0.13 meV per atom in nine of ten, but about one magnetic run in fifty ended in another state."}}, "run_times": {"relaxation_and_ground_state": ["The learned potential PET-MAD, first guess at the structure, which DFT may not use (18 atoms): 8 s on 4 vCPUs (AMD EPYC).", "r²SCAN+rVV10 single point, 2 runs (18 atoms, 20 k-points, spin-polarised): 35 to 38 s each on 4 vCPUs (Intel Xeon).", "r²SCAN+rVV10 single point (18 atoms, 80 k-points): 11 s on 16 vCPUs (Intel Xeon).", "r²SCAN+rVV10 relaxation (18 atoms, 20 k-points, 5 steps): 15 s on 16 vCPUs (Intel Xeon).", "r²SCAN+rVV10 relaxation (18 atoms, 10 k-points, 6 steps): 30 s on 4 vCPUs (Intel Xeon).", "r²SCAN+rVV10 single point with band energies, 2 runs (18 atoms, 20 k-points): 14 s (bands at 10 k-points) and 27 s (bands at 54 k-points) on 16 vCPUs (Intel Xeon).", "Together these used 25 vCPU-minutes."]}}